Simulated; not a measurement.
{"formula": "Sb4PTe7", "space_group": "P-3m1", "property": "orbital make-up of the electronic states", "method": {"name": "r²SCAN+rVV10, with Löwdin's projections of the states", "program": "our DFT code", "known_error": "In our tests on 61 crystals, our DFT code and VASP agreed within 0.05 eV on a centre and 1 point on a share nine times in ten, but another choice of orbitals often changes a share by 10 to 60% of itself, and typically moves a centre by 0.1 eV, or by 0.3 for an early metal's d and 0.7 for a metal's p."}, "notes": ["Our DFT code projects the states on free atoms' orbitals, made orthogonal by Löwdin's method, and our own script averages over energy, so counts and shares are approximate.", "A shell's centre is the mean energy of the middle 80% of its filled states, over all its element's atoms, and its marks are the means around their 10% and 90% points. Its count includes its share of the bonds, so a formally empty shell has one too.", "Energies are from the Fermi level, and states are counted down to −17 eV. A shell may have gaps between its marks, so its centre is a mean and needn't be a level. Weight in a distant band can pull a mark far out, and the centre too.", "Densities of states are of both spins, and are converged to about 5%, except beside narrow peaks and in dips. Those at the Fermi level are averaged over about 0.1 eV, so beside a steep edge they take in its tail.", "The rest of the states lies in shells that aren't named, such as most elements' outer s, or in no orbital, as between the atoms.", "These states are calculated without spin–orbit coupling, which would split Sb 5p and Te 5p."], "values": {"filled_shells": {"Sb 5s": {"electrons_per_atom": 1.9, "centre_eV": -9.54, "lower_mark_eV": -13.0, "upper_mark_eV": -2.8}, "Sb 5p": {"electrons_per_atom": 2.8, "centre_eV": -4.41, "lower_mark_eV": -9.9, "upper_mark_eV": -2.2}, "P 3p": {"electrons_per_atom": 3.2, "centre_eV": -4.18, "lower_mark_eV": -8.8, "upper_mark_eV": -1.3}, "Te 5s": {"electrons_per_atom": 1.9, "centre_eV": -11.77, "lower_mark_eV": -13.3, "upper_mark_eV": -7.3}, "Te 5p": {"electrons_per_atom": 4.2, "centre_eV": -3.35, "lower_mark_eV": -6.9, "upper_mark_eV": -1.3}}, "states_at_the_fermi_level_per_eV_per_atom": 0.34, "mean_states_per_eV_per_atom_in_ranges_from_the_fermi_level": {"−1.5 to 0 eV": 0.35, "−0.3 to 0 eV": 0.18, "0 to 0.3 eV": 0.58, "0 to 1.5 eV": 0.63}, "shares_at_the_fermi_level_percent": {"Te 5p": 37, "Sb 5p": 29, "P 3p": 23, "Te 5s": 4, "Sb 5s": 3, "the rest": 4}, "states_at_the_fermi_level_per_eV_per_atom_of_its_element": {"Sb 5s": 0.028, "Sb 5p": 0.3, "P 3p": 0.94, "Te 5s": 0.024, "Te 5p": 0.22}}, "structure": {"cell": {"a": 4.299, "c": 23.227}, "sites": [["Sb", "2d", "1/3", "2/3", 0.1465], ["Sb", "2d", "1/3", "2/3", 0.4154], ["P", "1a", 0, 0, 0], ["Te", "1b", 0, 0, 0.5], ["Te", "2c", 0, 0, 0.2185], ["Te", "2d", "1/3", "2/3", 0.6576], ["Te", "2d", "1/3", "2/3", 0.936]], "relaxed_in": "r²SCAN+rVV10", "starting_structure": "a calculated one from the Alexandria database"}, "ground_state": {"method": "r²SCAN+rVV10", "program": "our DFT code", "energy_above_hull_meV_per_atom": 90, "magnetic_order": "none"}, "notes_on_the_results": {"notes": ["Within 1.5 eV of the Fermi level the density of states, per eV and atom and averaged over about 0.1 eV, is highest (0.79) at +0.75 eV. Within 1.5 eV of the Fermi level it is lowest (0.044) at −0.60 eV."]}, "run_times": {"this_property": ["Our DFT code, r²SCAN+rVV10 single point with density of states (12 atoms, 300 k-points, 972-point k-mesh for the density of states): 25 s on 16 vCPUs (AMD EPYC)."]}}